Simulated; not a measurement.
{"formula": "Ba3AsN", "space_group": "C2/m", "property": "dielectric response", "method": {"name": "r²SCAN perturbation theory for the field, and r²SCAN+rVV10 finite displacements for the vibrations, at 0 K", "program": "dft", "known_error": "In our tests against measurements, in r²SCAN, electronic permittivities of main-group and closed-shell compounds were typically 4% too high (65 crystals), and static ones from 20 to 40 were 16% off (20, mostly measured at room temperature)."}, "notes": ["In our tests on crystals that have gaps under 1.5 eV and no Pb or Bi, the electronic permittivity was up to 40% off.", "The indices and the reflectance, at normal incidence, hold well below the gap and above the vibrations, and the polarisability is by Clausius and Mossotti's relation. A single permittivity is a mean over directions, and the single index and the reflectance follow from the mean electronic permittivity. The principal indices are listed lowest first, and the birefringence is their spread.", "Tensors have x along a and y in the plane of a and b, and a Born tensor is that of the atom at its site's listed position, with a row for each direction of the field. An element's sites are numbered in the structure's order.", "The listed frequencies are harmonic, at Γ and transverse, with each degenerate set given once, and a negative one is imaginary. Stability away from Γ wasn't calculated.", "The remaining notes are on the crystal's structure and ground state.", "The gap in r²SCAN+rVV10 is typically 20 to 30% too narrow, by our tests."], "caution": "Some of these results are doubtful; see the notes after them.", "values": {"static_permittivity": 38.3, "electronic_permittivity": 8.78, "ionic_permittivity": 29.6, "refractive_index": 2.96, "principal_refractive_indices": [2.809, 2.966, 3.105], "birefringence": 0.296, "reflectance_below_the_gap": 0.245, "electronic_polarisability_Å3_per_formula_unit": 26.0, "static_permittivity_tensor": [[37.4, 0, -12.2], [0, 33.1, 0], [-12.2, 0, 44.5]], "electronic_permittivity_tensor": [[9.1, 0, -0.81], [0, 8.8, 0], [-0.81, 0, 8.43]], "born_charges_e": [{"site": "Ba1", "mean": 2.66, "tensor": [[3.01, 0, -0.18], [0, 2.24, 0], [-0.13, 0, 2.73]]}, {"site": "Ba2", "mean": 2.69, "tensor": [[2.5, 0.27, -0.22], [0.26, 2.79, 0.02], [-0.2, 0.03, 2.78]]}, {"site": "As", "mean": -3.68, "tensor": [[-3.9, 0, -0.02], [0, -3.83, 0], [0.03, 0, -3.32]]}, {"site": "N1", "mean": -4.34, "tensor": [[-3.64, 0, 0.63], [0, -4.47, 0], [0.53, 0, -4.91]]}, {"site": "N2", "mean": -4.37, "tensor": [[-4.58, 0, 0.65], [0, -3.51, 0], [0.45, 0, -5.01]]}], "infrared_active_frequencies_cm-1": [32, 55, 73, 85, 85, 94, 98, 101, 135, 222, 232, 238, 351, 357, 465], "permittivity_that_each_adds": [0.01, 11.5, 6.95, 0.11, 3.33, 1.61, 0.01, 0.15, 0.0, 3.69, 0.01, 0.08, 1.02, 1.11, 0.0], "other_optical_frequencies_cm-1": [-12, 50, 60, 61, 64, 74, 87, 103, 110, 112, 134, 167], "highest_polar_longitudinal_frequency_cm-1": 466}, "structure": {"cell": {"a": 12.582, "b": 7.268, "c": 6.623, "beta": 95.31}, "sites": [["Ba", "4i", 0.165, 0, 0.302], ["Ba", "8j", 0.0825, 0.2468, 0.7767], ["As", "4i", 0.335, 0, 0.7542], ["N", "2a", 0, 0, 0], ["N", "2c", 0, 0, 0.5]], "relaxed_in": "r²SCAN+rVV10", "starting_structure": "a calculated one from the Alexandria database"}, "ground_state": {"method": "r²SCAN+rVV10", "program": "dft", "energy_above_hull_meV_per_atom": 0, "magnetic_order": "none"}, "notes_on_the_results": {"notes": ["The least direct gap is only 1.20 eV in r²SCAN+rVV10, whose gaps are usually too narrow, so the electronic permittivity and the figures that grow with it may be too large. In our tests r²SCAN's ε∞ was 7% above measurement in GaAs, but 29% in Cu₂O, whose band edge has d states.", "Of the 29.6 that the ions add to the mean permittivity, 11.5 comes from the vibration at 55 cm⁻¹ (kinetic energy 84% As and 16% Ba), 6.95 from that at 73 cm⁻¹ (83% As and 17% Ba) and 3.69 from that at 222 cm⁻¹ (97% N).", "The lowest optical vibration's kinetic energy is 100% Ba, and the highest one's 99% N.", "The lowest frequency is too near zero to tell whether the crystal would distort, since for such a vibration a real one under 20 cm⁻¹ can't be told from an imaginary one.", "By site, the lowest vibration's kinetic energy is 70% Ba2 and 30% Ba1.", "The structure's symmetry forbids piezoelectricity."]}, "run_times": {"this_property": ["r²SCAN+rVV10 finite-difference Γ-point phonons with their ground state (10 atoms, 84 k-points): 3.0 min on 16 vCPUs (Intel Xeon).", "r²SCAN DFPT permittivity and Born charges with their ground state (10 atoms, 84 k-points, further k-points of its own for the field's response): 67 s on 16 vCPUs (AMD EPYC).", "Together these used 66 vCPU-minutes."]}}